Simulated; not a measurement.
{"formula": "HgCl", "space_group": "I4/mmm", "property": "relaxed structure and ground state", "method": {"name": "r²SCAN", "program": "dft", "spin_orbit_shift_from": {"band gap": "r²SCAN+SOC", "formation energy": "r²SCAN+SOC"}, "in_general": "The crystal is relaxed with density functional theory in a plane-wave PAW code, using r²SCAN, a meta-GGA functional, with spin. DFT starts from a learned potential's guess (PET-MAD or PET-OMat) where that lies near the starting structure, and from the starting structure too where the guess goes far. A few collinear magnetic orders are tried wherever a moment survives, and the relaxation keeps the starting symmetry unless such an order lowers it. All this is at 0 K, for perfectly ordered crystals, without zero-point energy, spin–orbit coupling, a Hubbard U or long-range dispersion forces."}, "values": {"volume_Å3_per_atom": 28.24, "density_g_per_cm3": 6.94, "formation_energy_eV_per_atom": -0.711, "cohesive_energy_eV_per_atom": 1.59, "band_gap_eV": 2.93, "least_direct_gap_eV": 3.5, "formation_energy_with_spin_orbit_eV_per_atom": -0.705, "band_gap_with_spin_orbit_eV": 2.93, "magnetic_order": "none"}, "structure": {"cell": {"a": 4.526, "c": 11.025}, "sites": [["Hg", "4e", 0, 0, 0.1162], ["Cl", "4e", 0, 0, 0.3376]], "relaxed_in": "r²SCAN", "starting_structure": "a measured one from the Crystallography Open Database", "before_relaxation": {"space_group": "I4/mmm", "cell": {"a": 4.479, "c": 10.905}, "sites": [["Hg", "4e", 0, 0, 0.119], ["Cl", "4e", 0, 0, 0.3356]]}}, "measured": ["Measured at an unlisted temperature: a = 4.479 Å and c = 10.905 Å (Calos et al., Zeitschrift für Kristallographie 187, 305, 1989; COD 9008395). The relaxed volume is 3.2% larger. In the measured cell, the relaxed fractional coordinates put every atom within 0.04 Å of its measured place."], "notes_on_the_results": {"notes": ["Relaxed HgCl: space group I4/mmm, 4 atoms in the primitive cell, 28.24 Å³ per atom, 6.94 g/cm³", "Neighbours: Hg has 1 Cl at 2.44 Å and 1 Hg at 2.56 Å (Cl–Hg–Hg 180°) [4 more Cl at 3.24 Å]. Cl has 1 Hg at 2.44 Å.", "The strongest bonds, judged by their lengths, form separate Hg₂Cl₂ groups, and the shortest contact between those is Hg–Cl at 3.24 Å.", "Formation energy: −0.711 eV per atom, from solid Hg (space group R-3m) and Cl₂ molecules.", "Magnetism: no moments survive from a start with parallel spins.", "Band gap (r²SCAN): 2.93 eV, indirect, from the zone-boundary point k = (0.5, 0, 0.5) to a point near k = (0.02, 0.02, 0.65). The least direct gap is 3.50 eV, at a point near k = (0.02, 0.02, 0.81). Here k is in the reciprocal axes of the conventional cell.", "Band gap in r²SCAN, with spin–orbit coupling: 2.93 eV, against 2.93 eV without it. With it the least direct gap is 3.54 eV.", "In r²SCAN the coupling raises the formation energy by 0.006 eV per atom, to −0.705."]}, "run_times": {"this_calculation": ["r²SCAN single point, 2 runs (4 atoms, 75 k-points): 5 s and 7 s (spin-polarised) on 4 vCPUs (Intel Xeon).", "r²SCAN relaxation, 2 runs (4 atoms): 17 s (75 k-points, 7 steps) and 36 s (400 k-points, 2 steps) on 4 vCPUs (Intel Xeon).", "r²SCAN single point with band energies, 3 runs (4 atoms, 75 k-points): from 5 s (bands at 62 k-points) to 7 s (bands at 10 k-points) on 4 vCPUs (Intel Xeon), summing to 18 s.", "r²SCAN+SOC single point with band energies (4 atoms, 75 k-points, bands at 11 k-points): 27 s on 4 vCPUs (Intel Xeon).", "Together these used 7.3 vCPU-minutes."]}}